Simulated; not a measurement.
{"formula": "Ba5Ga2Se8", "space_group": "Cmce", "property": "refractive index and optical absorption", "method": {"name": "r²SCAN+rVV10 by independent particles, moved to HSE06's gap, without excitons, local fields, phonons or spin–orbit coupling", "program": "dft", "known_error": "In our tests on 54 crystals with direct gaps over 1.2 eV, it missed the refractive index measured below the gap by 3% on average, while Abbe numbers were about a quarter too high, and absorption near the edge was often only half the measured."}, "notes": ["The onsets share the error of HSE06's gap. In our tests on 150 semiconductors to which it gave 1 to 4 eV, HSE06 missed the measured gap by 0.3 eV on average, and was up to about 1 eV too narrow in ionic ones.", "The remaining notes are on the crystal's structure and ground state.", "The gap in r²SCAN+rVV10 is typically 20 to 30% too narrow, by our tests."], "caution": "Some of these results are doubtful; see the notes after them.", "structure": {"cell": {"a": 23.483, "b": 12.485, "c": 12.229}, "sites": [["Ba", "8e", 0.25, 0.2451, 0.25], ["Ba", "16g", 0.0968, 0.1575, 0.5049], ["Ba", "16g", 0.1, 0.0032, 0.8445], ["Ga", "8d", 0.2499, 0, 0], ["Ga", "8f", 0, 0.1864, 0.2299], ["Se", "8f", 0, 0.0229, 0.348], ["Se", "8f", 0, 0.1465, 0.0308], ["Se", "16g", 0.0928, 0.2448, 0.7575], ["Se", "16g", 0.1866, 0.0006, 0.6521], ["Se", "16g", 0.1873, 0.1517, 0.0016]], "relaxed_in": "r²SCAN+rVV10", "starting_structure": "a calculated one from the Materials Project"}, "values": {"refractive_index_at_long_wavelengths": 2.39, "electronic_permittivity": 5.7, "refractive_index_at_589_nm": 2.53, "refractive_index_at_589_nm_by_polarisation": {"along a": 2.56, "along b": 2.5, "along c": 2.53}, "birefringence_at_long_wavelengths": 0.049, "birefringence_at_589_nm": 0.059, "abbe_number": 12, "onset_of_direct_absorption_at_1_per_μm_eV": 2.97, "onset_above_band_gap_eV": 0.12, "onset_of_direct_absorption_at_10_per_μm_eV": 3.66, "direct_absorption_at_589_nm_per_μm": 0, "efficiency_of_an_ideal_solar_cell_0.5_μm_thick_by_direct_absorption_percent": 4.7}, "ground_state": {"method": "r²SCAN+rVV10", "program": "dft", "energy_above_hull_meV_per_atom": 0, "magnetic_order": "none"}, "notes_on_the_results": {"notes": ["Every transition is moved up by 0.50 eV, which makes the least direct gap 2.86 eV, as in HSE06. That is also its band gap.", "The transition across r²SCAN+rVV10's least direct gap, at Γ, is weak: its Kane energy 2|p|²/m is 0.79 eV, as a mean over polarisations (0.00 along a, 0.00 along b and 2.4 along c). The first transition at that point whose mean Kane energy is 1 eV or more lies 0.08 eV higher.", "Some polarisation reaches 1 per μm at 2.90 eV, and at 3.33 eV all of them do, a spread of 0.43 eV. By axis, it is first reached at 3.33 eV along a, 2.96 eV along b and 2.90 eV along c.", "Up to 10 eV, the mean ε₂, smoothed by 0.1 eV, has a peak of 11 at 6.4 eV.", "Sunlight (AM1.5G) offers 2.7 mA/cm² above the band gap of 2.86 eV, of which a film 500 nm thick on a mirror, with no reflection at its front, absorbs 2.0. With only the radiative loss of a perfect absorber with that gap, a film's efficiency would be 4.7%.", "Spin–orbit coupling, which is left out, narrows the band gap by 0.11 eV, and may move the onsets by as much."]}, "run_times": {"this_property": ["HSE06 single point (60 atoms, 4 k-points): 54 s on 32 vCPUs (AMD EPYC).", "r²SCAN+rVV10 single point with independent-particle optics (60 atoms, 16 k-points, 8-point k-mesh for the optics, 820 bands, k·p interpolation between the k-points): 5.2 min on 16 vCPUs (AMD EPYC).", "r²SCAN+rVV10 single point with independent-particle optics (60 atoms, 16 k-points, 1 k-point for the optics, 211 empty bands): 3.3 min on 16 vCPUs (AMD EPYC).", "Together these used 2.7 vCPU-hours."]}}